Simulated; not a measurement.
{"material": "Nb5Ga13", "space_group": "Cmmm (65)", "method": "Plane-wave PAW DFT in our DFT code, on a perfect, fully ordered crystal, which may really be disordered, or stable only at another pressure or temperature. The main method, r²SCAN, relaxed it at 0 K within its space group, and searched its primitive cell for a lower electronic or magnetic state. Its Fermi surface is in r²SCAN, PBEsol, LAK (the meta-GGA of Lebeda, Aschebrock and Kümmel), HSE06 and r²SCAN with spin–orbit coupling, all from that structure and any moments, with no further search. Spin–orbit coupling is left out unless it's named. The interpolated bands were cut into sheets at a row of energies, for a thermal mean at 295 K, and Chambers's formula was summed over the electrons' semiclassical orbits on them, without magnetic breakdown. Except in any section on phonons, the scattering isn't calculated. Every state is assumed to have either the same mean free path λ or the same relaxation time, whose size then cancels from the weak-field Hall coefficient. In r²SCAN, PBEsol, LAK, HSE06 and r²SCAN with spin–orbit coupling the sheets are the program's coarser ones, since the run with the usual ones failed. The Hall tensors for assumed scattering in r²SCAN, PBEsol, LAK, HSE06 and r²SCAN with spin–orbit coupling, at 295 K, and any bands' parts of them, come instead from further runs, in which our own code summed the weak-field limit of Chambers's formula over the sheets' triangles, with no orbits. Those sheets were cut at the usual accuracy, though in PBEsol, LAK and r²SCAN with spin–orbit coupling without the program's optional refinement.", "definitions": "The Hall tensor R is that of E = (R B) × J, and is negative for electrons. Its mean is a third of its trace. The Hall density is 1/|eR|, from that mean, and counts the carriers only for a single round pocket. ρλ is the resistivity times an equal path, and its mean is that of the mean conductivity. The Hall mobility is the size of the mean R over the mean resistivity, so in an anisotropic metal it mixes directions. It's left out where the anisotropy is extreme, or puts it above the mobility for every choice of axes. The ballistic conductance is per area of the named plane. x lies along a, y in the plane of a and b, and z at right angles to both.", "tests": "Our tests, as shares of a Hall tensor's largest component (or of 0.5e-10 m³/C, if that is more), for assumed scattering: in the main method, finer meshes and sheets moved about 4,000 metals' tensors at 0 K by a median 0.3%, about one in 100 by over 10%, and the worst by 56%. Our own sum over the triangles stands in for the orbits where the usual sheets failed, where ρλ differs over tenfold between directions, or where the tensors at 0 and 295 K lie very far apart. In PBEsol, VASP with BoltzTraP2 repeated 131 cells of up to 8 atoms within a median 2.5% for equal paths and 5% for equal times, though a tenth were over about 20% off, and the worst 73%. The finer settings moved the mean transverse magnetoresistance at 100 T nm by a median 0.3% of itself and up to 20%, where it's over 0.001%. HSE06's k-mesh is twice as coarse as the others', and neither it nor the phonons' meshes were tested.", "lab_check": "Our Hall coefficients missed their lab check, which was fixed beforehand for equal paths. In 15 nonmagnetic compounds at room temperature, two of them silicides and none an aluminide, the main method's differed from the measured ones by a median 59%, with one sign wrong, and 5 of 14 elements' signs were wrong too. For equal times the compounds' differed by 57%, with no sign wrong. With the phonons' own scattering they differed by 39%, with no sign wrong, in the 14 that gave a value. Most of the measurements are of films or were read off figures, and three doubtful ones were left out. Other studies of three of our worst misses, which we looked for only afterwards, differ from those used by up to tenfold and lie nearer to ours, so these figures may overstate our errors up to twofold.", "series": ["The Ga–Nb system: Hall coefficients"], "doubts": ["Some of these results are doubtful; see the notes after them."], "with_the_phonons'_scattering": "Its phonons weren't calculated, so its stability is unchecked too.", "Hall_coefficient_at_295_K_for_assumed_scattering_1e-10_m3_C": {"r²SCAN": {"equal_mean_free_paths": {"field along a": 6.39, "field along b": 8.25, "field along c": 7.45, "mean": 7.36}, "equal_relaxation_times": {"field along a": 2.79, "field along b": 8.05, "field along c": 4.87, "mean": 5.24}}, "PBEsol": {"equal_mean_free_paths": {"field along a": 5.52, "field along b": 8.46, "field along c": 7.16, "mean": 7.05}, "equal_relaxation_times": {"field along a": 2.14, "field along b": 8.08, "field along c": 4.55, "mean": 4.92}}, "LAK": {"equal_mean_free_paths": {"field along a": 7.37, "field along b": 8.08, "field along c": 7.53, "mean": 7.66}, "equal_relaxation_times": {"field along a": 3.3, "field along b": 7.73, "field along c": 5.06, "mean": 5.36}}, "HSE06": {"equal_mean_free_paths": {"field along a": 7.34, "field along b": 8.33, "field along c": 7.72, "mean": 7.8}, "equal_relaxation_times": {"field along a": 3.48, "field along b": 8.0, "field along c": 4.31, "mean": 5.26}}, "r²SCAN with spin–orbit coupling": {"equal_mean_free_paths": {"field along a": 6.72, "field along b": 7.61, "field along c": 7.95, "mean": 7.43}, "equal_relaxation_times": {"field along a": 2.74, "field along b": 7.7, "field along c": 5.1, "mean": 5.18}}}, "its_mean_for_equal_paths": {"sign": "All 5 methods with a value have it positive, though they share that assumption.", "range_across_methods_1e-10_m3_C": 0.75, "as_percent_of_their_mean_size": 10.0}, "from_that_mean": {"r²SCAN": {"sign": "as of holes", "Hall_density_1e22_per_cm3": 0.848, "Hall_density_per_atom": 0.135, "Hall_mobility_for_each_nm_of_path_cm2_V_s": 2.63}, "PBEsol": {"sign": "as of holes", "Hall_density_1e22_per_cm3": 0.886, "Hall_density_per_atom": 0.141, "Hall_mobility_for_each_nm_of_path_cm2_V_s": 2.52}, "LAK": {"sign": "as of holes", "Hall_density_1e22_per_cm3": 0.815, "Hall_density_per_atom": 0.129, "Hall_mobility_for_each_nm_of_path_cm2_V_s": 2.72}, "HSE06": {"sign": "as of holes", "Hall_density_1e22_per_cm3": 0.801, "Hall_density_per_atom": 0.127, "Hall_mobility_for_each_nm_of_path_cm2_V_s": 2.74}, "r²SCAN with spin–orbit coupling": {"sign": "as of holes", "Hall_density_1e22_per_cm3": 0.84, "Hall_density_per_atom": 0.133, "Hall_mobility_for_each_nm_of_path_cm2_V_s": 2.59}}, "by_band_in_r²SCAN_for_equal_paths": {"about": "The bands near the Fermi level, upwards in energy, but for those with next to no part. Two that a screw axis sticks together on a face of the zone count as one.", "bands": [{"percent_of_the_conductivity": 0.2, "part_of_the_mean_Hall_coefficient_1e-10_m3_C": 0.193}, {"percent_of_the_conductivity": 8.0, "part_of_the_mean_Hall_coefficient_1e-10_m3_C": 1.79}, {"percent_of_the_conductivity": 28.7, "part_of_the_mean_Hall_coefficient_1e-10_m3_C": 6.67}, {"percent_of_the_conductivity": 37.5, "part_of_the_mean_Hall_coefficient_1e-10_m3_C": -0.286}, {"percent_of_the_conductivity": 25.6, "part_of_the_mean_Hall_coefficient_1e-10_m3_C": -1.01}]}, "magnetoresistance": {"about": "The rise of the resistivity in a field, in % and to no finer than 0.001, for equal paths. It depends only on the field times the path. A mean is over fields and currents along x, y and z. These values have no lab check.", "transverse_mean": {"r²SCAN": {"100 T nm": 3.7, "1000 T nm": 95.0}, "PBEsol": {"100 T nm": 3.9, "1000 T nm": 96.0}, "LAK": {"100 T nm": 3.3, "1000 T nm": 94.0}, "HSE06": {"100 T nm": 3.9, "1000 T nm": 97.0}, "r²SCAN with spin–orbit coupling": {"100 T nm": 3.1, "1000 T nm": 91.0}}, "longitudinal_mean": {"r²SCAN": {"100 T nm": 1.2, "1000 T nm": 17.0}, "PBEsol": {"100 T nm": 1.2, "1000 T nm": 17.0}, "LAK": {"100 T nm": 1.1, "1000 T nm": 16.0}, "HSE06": {"100 T nm": 1.3, "1000 T nm": 18.0}, "r²SCAN with spin–orbit coupling": {"100 T nm": 0.93, "1000 T nm": 16.0}}, "in_r²SCAN_at_100_T_nm": {"field along x": {"current along x": 1.2, "current along y": 7.6, "current along z": 1.6}, "field along y": {"current along x": 4.4, "current along y": 1.7, "current along z": 2.4}, "field along z": {"current along x": 1.6, "current along y": 4.4, "current along z": 0.68}}}, "Fermi_surface": {"r²SCAN": {"rho_lambda_1e-16_ohm_m2": {"along a": 26.6, "along b": 45.6, "along c": 21.0, "mean": 28.0}, "mean_speed_1e5_m_s": 4.6, "ballistic_conductance_1e15_S_m2": {"(001)": 0.326, "(100)": 0.274, "(010)": 0.175, "(110)": 0.273, "(101)": 0.291, "(011)": 0.325, "(111)": 0.29}}, "PBEsol": {"rho_lambda_1e-16_ohm_m2": {"along a": 27.8, "along b": 42.1, "along c": 20.9, "mean": 27.9}, "mean_speed_1e5_m_s": 4.33, "ballistic_conductance_1e15_S_m2": {"(001)": 0.327, "(100)": 0.267, "(010)": 0.185, "(110)": 0.267, "(101)": 0.286, "(011)": 0.327, "(111)": 0.286}}, "LAK": {"rho_lambda_1e-16_ohm_m2": {"along a": 25.4, "along b": 49.1, "along c": 21.3, "mean": 28.1}, "mean_speed_1e5_m_s": 4.69, "ballistic_conductance_1e15_S_m2": {"(001)": 0.321, "(100)": 0.28, "(010)": 0.165, "(110)": 0.28, "(101)": 0.293, "(011)": 0.32, "(111)": 0.293}}, "HSE06": {"rho_lambda_1e-16_ohm_m2": {"along a": 27.4, "along b": 48.8, "along c": 20.6, "mean": 28.4}, "mean_speed_1e5_m_s": 5.26, "ballistic_conductance_1e15_S_m2": {"(001)": 0.327, "(100)": 0.266, "(010)": 0.167, "(110)": 0.266, "(101)": 0.29, "(011)": 0.326, "(111)": 0.289}}, "r²SCAN with spin–orbit coupling": {"rho_lambda_1e-16_ohm_m2": {"along a": 27.0, "along b": 47.5, "along c": 21.6, "mean": 28.7}, "mean_speed_1e5_m_s": 4.56, "ballistic_conductance_1e15_S_m2": {"(001)": 0.317, "(100)": 0.268, "(010)": 0.168, "(110)": 0.268, "(101)": 0.284, "(011)": 0.316, "(111)": 0.283}}}, "at_0_K": {"Hall_coefficient_1e-10_m3_C": {"r²SCAN": {"equal_mean_free_paths": {"field along a": 8.54, "field along b": 8.94, "field along c": 9.98, "mean": 9.15}, "equal_relaxation_times": {"field along a": 3.97, "field along b": 7.96, "field along c": 6.65, "mean": 6.19}}}, "largest_change_of_a_component_with_finer_meshes_and_sheets_in_r²SCAN": {"equal_mean_free_paths": {"1e-10_m3_C": 0.051, "percent_of_the_largest_component": 0.5}, "equal_relaxation_times": {"1e-10_m3_C": 0.048, "percent_of_the_largest_component": 0.6}}}, "copper_calculated_likewise": {"Hall_coefficient_at_295_K_1e-10_m3_C": {"with_the_phonons'_scattering": {"r²SCAN": -0.399, "PBEsol": -0.389, "RPBE": -0.477}, "equal_mean_free_paths": {"r²SCAN": -0.357, "PBEsol": -0.358, "LAK": -0.35, "HSE06": -0.375}, "equal_relaxation_times": {"r²SCAN": -0.452, "PBEsol": -0.453, "LAK": -0.444, "HSE06": -0.472}}, "transverse_magnetoresistance_at_100_T_nm_percent": {"r²SCAN": 0.027, "PBEsol": 0.027, "LAK": 0.027, "HSE06": 0.028}}, "structure_in_r²SCAN": {"conventional_cell": {"lengths_A": [3.7676, 40.3851, 3.758], "angles_deg": [90.0, 90.0, 90.0]}, "primitive_vectors_A": [[1.8838, -20.1926, 0.0], [1.8838, 20.1926, 0.0], [0.0, 0.0, 3.758]], "fractional_sites": [["Nb", 0.0, 0.0, 0.0], ["Nb", 0.7839, 0.2161, 0.0], ["Nb", 0.2161, 0.7839, 0.0], ["Nb", 0.6079, 0.3921, 0.5], ["Nb", 0.3921, 0.6079, 0.5], ["Ga", 0.5, 0.5, 0.5], ["Ga", 0.8883, 0.1117, 0.0], ["Ga", 0.1117, 0.8883, 0.0], ["Ga", 0.6646, 0.3354, 0.0], ["Ga", 0.3354, 0.6646, 0.0], ["Ga", 0.5545, 0.4455, 0.0], ["Ga", 0.4455, 0.5545, 0.0], ["Ga", 0.9453, 0.0547, 0.5], ["Ga", 0.0547, 0.9453, 0.5], ["Ga", 0.8359, 0.1641, 0.5], ["Ga", 0.1641, 0.8359, 0.5], ["Ga", 0.7284, 0.2716, 0.5], ["Ga", 0.2716, 0.7284, 0.5]]}, "notes_on_the_results": {"doubts": ["In HSE06 the program warned of a possible lower state, with a gap or unpaired spins, though true metals can get that warning too. None was searched for.", "In r²SCAN its ρλ differs 2.2-fold between directions, so a polycrystal's Hall coefficient can lie far from this mean."]}, "run_times": ["relaxation of the crystal in our DFT code, with no result as it ran out of memory: 921 s on 32 vCPUs (AMD EPYC).", "r²SCAN relaxation of the crystal, with a search for lower electronic states, in our DFT code (18 atoms): 112 s on one H100.", "r²SCAN Fermi sheets at 295 K, with their orbits in a magnetic field, in our DFT code, in which at least one calculation stopped for want of memory: 354 s on 16 vCPUs (AMD EPYC).", "r²SCAN Fermi sheets at 295 K, with their orbits in a magnetic field, in our DFT code (18 atoms): 263 s on 16 vCPUs (Intel Xeon).", "r²SCAN Fermi sheets at 0 K, with their orbits in a magnetic field, in our DFT code, 2 runs (18 atoms): 116 to 317 s each on 16 vCPUs (AMD EPYC).", "PBEsol Fermi sheets at 295 K, with their orbits in a magnetic field, in our DFT code, in which at least one calculation stopped for want of memory: 191 s on 16 vCPUs (AMD EPYC).", "PBEsol Fermi sheets at 295 K, with their orbits in a magnetic field, in our DFT code (18 atoms): 194 s on 16 vCPUs (AMD EPYC).", "LAK Fermi sheets at 295 K, with their orbits in a magnetic field, in our DFT code, in which at least one calculation stopped for want of memory: 423 s on 16 vCPUs (Intel Xeon).", "LAK Fermi sheets at 295 K, with their orbits in a magnetic field, in our DFT code (18 atoms): 213 s on 16 vCPUs (AMD EPYC).", "HSE06 Fermi sheets at 295 K, with their orbits in a magnetic field, in our DFT code, in which at least one calculation stopped for want of memory: 823 s on 16 vCPUs (AMD EPYC).", "HSE06 Fermi sheets at 295 K, with their orbits in a magnetic field, in our DFT code (18 atoms): 570 s on 16 vCPUs (Intel Xeon).", "r²SCAN with spin–orbit coupling Fermi sheets at 295 K, with their orbits in a magnetic field, in our DFT code, in which at least one calculation stopped for want of memory, 2 runs: 316 to 326 s each on 16 vCPUs (AMD EPYC, Intel Xeon).", "r²SCAN with spin–orbit coupling Fermi sheets at 295 K, with their orbits in a magnetic field, in our DFT code (18 atoms): 1,115 s on 32 vCPUs (Intel Xeon).", "r²SCAN Fermi sheets at 295 K, for the sum over their triangles, in our DFT code (18 atoms): 1,760 s on 16 vCPUs (Intel Xeon).", "PBEsol Fermi sheets at 295 K, for the sum over their triangles, in our DFT code (18 atoms): 199 s on 16 vCPUs (AMD EPYC).", "LAK Fermi sheets at 295 K, for the sum over their triangles, in our DFT code (18 atoms): 329 s on 16 vCPUs (Intel Xeon).", "HSE06 Fermi sheets at 295 K, for the sum over their triangles, in our DFT code, 2 runs (18 atoms): 993 to 1,841 s each on 16 vCPUs (AMD EPYC, Intel Xeon).", "r²SCAN with spin–orbit coupling Fermi sheets at 295 K, for the sum over their triangles, in our DFT code, in which at least one calculation stopped for want of memory: 450 s on 16 vCPUs (AMD EPYC).", "r²SCAN with spin–orbit coupling Fermi sheets at 295 K, for the sum over their triangles, in our DFT code (18 atoms): 1,360 s on 32 vCPUs (Intel Xeon)."]}